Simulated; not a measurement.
{"formula": "NH4BePO4", "space_group": "Pna2_1", "property": "surface energy and band edges", "of": {"face": "(1 0 0)", "termination": "half a plane of H, with half a plane of N2H4O2 at 0.84 Å, half a plane of H at 1.72 Å and Be at 2.39 Å beneath it as cut"}, "method": {"name": "r²SCAN on a slab, with HSE06 for the band edges that are marked so", "program": "dft", "known_error": "In our tests on ten faces, ionisation energies were on average 0.4 eV off in HSE06 and 0.8 in r²SCAN, and up to 1.1 and 1.7 too low (MgO), and seven faces' affinities 0.3 and 0.4 eV off on average, and up to 0.9 and 1.2; the surface energy is untested."}, "notes": ["The cut parts groups that share a corner in the crystal, and leaves the bridging O on only one of them. Such a face may bond again in a way that wasn't found, and lie much lower.", "The cut isn't flat, but goes round some atoms.", "The slab is bare and stoichiometric. A learned potential (PET-OMat) chose its cut and starting positions, from which r²SCAN relaxed it, with its middle held. A reconstruction may have been missed.", "The remaining notes are on the crystal's structure and ground state.", "The gap in r²SCAN is typically 20 to 30% too narrow, by our tests."], "values": {"surface_energy_J_per_m2": 0.5, "ionisation_energy_eV": 5.95, "electron_affinity_eV": 0.06, "ionisation_energy_hse06_eV": 6.8, "electron_affinity_hse06_eV": -0.33, "tensile_surface_stress_averaged_over_directions_N_per_m": 0.4, "outer_atoms_move_out_from_slab_middle_A": {"H": -0.18}}, "structure": {"cell": {"a": 8.721, "b": 8.588, "c": 4.936}, "sites": [["N", "4a", 0.0039, 0.1946, 0], ["H", "4a", 0.0068, 0.2938, 0.1146], ["H", "4a", 0.01, 0.2251, 0.8001], ["H", "4a", 0.0976, 0.8627, 0.5436], ["H", "4a", 0.0993, 0.1295, 0.0539], ["Be", "4a", 0.1748, 0.4072, 0.4858], ["P", "4a", 0.1841, 0.5855, 0.9862], ["O", "4a", 0.0104, 0.6076, 0.9929], ["O", "4a", 0.2328, 0.455, 0.1833], ["O", "4a", 0.2357, 0.5383, 0.6986], ["O", "4a", 0.2385, 0.2373, 0.5673]], "relaxed_in": "r²SCAN", "starting_structure": "a calculated one from the Materials Project", "slab": {"atoms": 132, "thickness_A": 26.2, "surface_cell": {"a": 4.94, "b": 8.59, "gamma": 90.0}}}, "ground_state": {"method": "r²SCAN", "program": "dft", "energy_above_hull_meV_per_atom": 0, "magnetic_order": "none"}, "notes_on_the_results": {"notes": ["The cut breaks 4.7 Be–O (1.62 Å) bonds per nm², besides 4.7 H···O (1.79 Å) hydrogen bonds, for the two new faces together."]}, "run_times": {"this_property": ["The learned potential PET-OMat, first guess at the structure, which DFT may not use (44 atoms): 14 s on 4 vCPUs (AMD EPYC).", "The learned potential PET-OMat, screening and relaxations of candidate slabs, 4 runs: from 3.7 min (at most 128 atoms, 1 face) to 16 min (at most 200 atoms, 9 faces) on 16 vCPUs, summing to 33 min.", "r²SCAN relaxation in a fixed cell, 6 runs (8 k-points, cell with vacuum): from 25 s (88 atoms, 7 steps) to 58 s (132 atoms, 10 steps) on 16 vCPUs (AMD EPYC), summing to 4.0 min.", "r²SCAN single point, 9 runs (cell with vacuum): from 10 s (88 atoms, 3 k-points) to 42 s (132 atoms, 15 k-points) on 16 vCPUs (AMD EPYC), summing to 3.4 min.", "r²SCAN single point, 3 runs (44 atoms): from 18 s (45 k-points) to 21 s (40 k-points) on 4 vCPUs (AMD EPYC), summing to 59 s.", "r²SCAN single point with band energies, 3 runs (132 atoms, cell with vacuum): from 59 s (15 k-points, bands at 29 k-points) to 76 s (15 k-points, bands at 22 k-points) on 16 vCPUs (AMD EPYC), summing to 3.3 min.", "r²SCAN single point with band energies, 2 runs (44 atoms, bands at 1 k-point): 9 s (16 k-points) and 16 s (45 k-points) on 4 vCPUs (AMD EPYC).", "HSE06 single point (44 atoms, 16 k-points): 21 s on 16 vCPUs (AMD EPYC).", "HSE06 single point, 3 runs (88 atoms, cell with vacuum): from 48 s (3 k-points) to 75 s (6 k-points) on 16 vCPUs (AMD EPYC), summing to 3.3 min.", "Together these used 13 vCPU-hours.", "These runs were for 3 cuts of its faces together."]}}